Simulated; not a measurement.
{"formula": "CaRu2Ga3", "space_group": "P6/mmm", "property": "Mössbauer parameters", "of": {"nucleus": "99Ru"}, "method": {"name": "r²SCAN", "program": "dft", "known_error": "In our tests its isomer shifts missed 11 measured ones by 0.06 mm/s on average, of a range of 1.9."}, "notes": ["The parameters are for atoms at rest. Velocities are for the γ ray of 89.4 keV. The coupling is eQVzz, for the excited level's tabulated quadrupole moment Q of +231 mb (Stone, IAEA, INDC(NDS)-0833, 2021).", "The hyperfine field rests on the calculated magnetic order, leaves out its orbital and dipolar parts, which can be as large, and isn't given as a value. In our tests on two oxides, with parallel spins, it was 0.9 and 2.9 times the measured one.", "The isomer shift is against Ru metal, from the density at the nucleus by a straight line that is fitted to the measured shifts of 11 sites. Four of those are complex ions, which we calculated in salts of our own choice. We haven't compared this nucleus's calculated couplings with measured ones.", "The gradients are those of the magnetic state, whose order, uneven filling of the orbitals or slight distortion can give a site a gradient or an asymmetry that the structure's symmetry forbids.", "The remaining notes are on the crystal's structure and ground state.", "r²SCAN can give a metal moments that are too large, or that the real one lacks, and can choose the wrong order."], "caution": "Some of these results are doubtful; see the notes after them.", "structure": {"cell": {"a": 5.465, "c": 4.026}, "sites": [["Ca", "1a", 0, 0, 0], ["Ru", "2c", "1/3", "2/3", 0], ["Ga", "3g", 0.5, 0, 0.5]], "relaxed_in": "r²SCAN", "starting_structure": "a calculated one from the Alexandria database"}, "values": {"sites": {"Ru": {"isomer_shift_mm_per_s": -0.53, "quadrupole_coupling_mm_per_s": -0.11, "Vzz_1e21_V_per_m2": -1.37, "asymmetry": 0, "Vzz_axis": "along c", "contact_hyperfine_field_T": null}}}, "ground_state": {"method": "r²SCAN", "program": "dft", "energy_above_hull_meV_per_atom": 50, "magnetic_order": "antiferromagnetic"}, "notes_on_the_results": {"notes": ["At Ru, a coarser mesh of k-points changes the quadrupole coupling by 0.02 mm/s.", "At Ru the calculation gives a contact hyperfine field of size 12.3 T.", "By Löwdin's projections, Ru's d orbitals hold 7.51 electrons, and dxy + dx²−y² − (dxz + dyz)/2 − dz² is −0.05, with z along the axis of Vzz. These counts move charge from anions to cations, so they compare only between sites with like neighbours, and to about 0.03 electron. A positive imbalance makes Vzz more positive, but uneven p orbitals, which aren't counted, often outweigh it.", "The remaining notes are on the crystal's structure and ground state.", "Another structure of this formula, one from OQMD in space group Cmcm, lies 29 meV per atom below the crystal.", "The ground state leaves out spin–orbit coupling, which is strong on Ru, and can change or remove the moments, and with them the order and any gap."]}, "run_times": {"this_property": ["r²SCAN single point with electric field gradients, 2 runs (12 atoms, spin-polarised): 10 s (1,152 k-points) and 15 s (486 k-points) on 16 vCPUs.", "r²SCAN single point (12 atoms, 486 k-points, spin-polarised): 29 s on 16 vCPUs (Intel Xeon).", "Together these used 14 vCPU-minutes."]}}